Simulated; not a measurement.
{"formula": "Bi2SiO5", "space_group": "Pnma", "property": "Bader charges", "method": {"name": "r²SCAN, with Bader's analysis of the density", "program": "our DFT code", "known_error": "In our tests on over 100 crystals, our DFT code's and VASP's mean charges of an element differed by 0.01 e in the median, and by about 0.3 e at most, in perchlorates, where our DFT code's match a calculation with all the electrons."}, "notes": ["Sites are numbered by element in the order of the structure's list, and are given only where an element's atoms differ by 0.05 e or more.", "A Bader charge is not an oxidation state: in a salt it's usually smaller, and in an alloy it also counts how the atoms share the space.", "Our own script averages the atoms' charges, and gives any maximum of the density on a bond between two like atoms of a non-metal or metalloid to those atoms.", "The values leave out spin–orbit coupling.", "The remaining notes are on the crystal's structure and ground state.", "With spin–orbit coupling a gap in r²SCAN is usually too narrow, so it needn't be nearer the real one than the gap without."], "values": {"mean_charges_e": {"Bi": 2.0, "Si": 3.29, "O": -1.46}, "charges_of_unlike_sites_e": {"O1": -1.25, "O2": -1.54, "O3": -1.49, "O4": -1.51, "O5": -1.5}, "mean_basin_volumes_Å3": {"Bi": 19.5, "Si": 2.8, "O": 14.5}}, "structure": {"cell": {"a": 10.914, "b": 3.851, "c": 10.953}, "sites": [["Bi", "4c", 0.0578, 0.25, 0.2118], ["Bi", "4c", 0.1482, 0.25, 0.5381], ["Si", "4c", 0.2168, 0.25, 0.8484], ["O", "4c", 0.0049, 0.25, 0.3971], ["O", "4c", 0.0757, 0.25, 0.8016], ["O", "4c", 0.2492, 0.25, -0.003], ["O", "4c", 0.2647, 0.25, 0.359], ["O", "4c", 0.3243, 0.25, 0.7414]], "relaxed_in": "r²SCAN", "starting_structure": "a calculated one from the Materials Project"}, "ground_state": {"method": "r²SCAN", "program": "our DFT code", "energy_above_hull_meV_per_atom": 115, "magnetic_order": "none"}, "notes_on_the_results": {"notes": ["The remaining notes are on the crystal's structure and ground state.", "Another structure of this formula, one from the Materials Project in space group Cmc2_1, lies 104 meV per atom below the crystal.", "Without spin–orbit coupling, a wide gap in r²SCAN of an oxide of Bi is typically within about 10% of the measured edge of absorption."]}, "run_times": {"this_property": ["Our DFT code, r²SCAN single point with Bader charges (32 atoms, 90 k-points): 23 s on 16 vCPUs (AMD EPYC)."]}}